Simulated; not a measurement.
{"material": "NbSi₂ on AlGaN₂(0001)", "family": "contacts to nitride semiconductors", "design": {"semiconductor": "AlGaN2", "face": "(0001)", "contact": "NbSi2"}, "name": "NbSi₂ on AlGaN₂(0001)", "semiconductor": "AlGaN2", "semiconductor_face": "(0001)", "contact": "NbSi2", "contact_structure": "CrSi₂ type", "contact_space_group": "P6_222", "spin": "none, so any magnetic order is left out", "terminating_element": null, "segregated_element": null, "method": "Periodic cells of alternating semiconductor and contact, each with two interfaces and its own orientation of the contact, which takes the strain. The learned potential PET-MAD chose each cell's endings and arrangement. Our DFT code then relaxed all but the semiconductor's middle in r²SCAN (PAW, 480 eV). A barrier joins r²SCAN's Fermi level to the bulk's HSE06 band edges through the electrostatic potential in that middle, with spin–orbit coupling in the valence edge. It is the named face's, and the interface energy is the mean of that face's and the opposite one's. The interface energy is against the bulk semiconductor and the strained contact, whose strain energy is the learned potential's, at the chemical potentials given, which are in the middle of any range that is left free, and against the pure element for any added atoms. That with no reservoir has each cell at the potentials that favour it least, of those that the two crystals allow with the difference between the two mixed elements held as given. A relaxation has settled once its forces are under 0.12 eV/Å and the next step promises under 0.03 eV, or once they are under 0.35 eV/Å and two steps have gained under 0.03 eV.", "check_against_measurements": {"summary": "This method failed its comparison with measurements on such contacts. Against published electron barriers of 13 contacts on GaN and AlN, it was 1.16 eV off (root mean square), though studies of n-type and p-type layers differ by more than that among themselves. Within one study, the difference between two contacts was 1.00 eV off, which is worse than the 0.42 eV of predicting none. AlGaN₂, BN, most compounds and interface energies are unchecked. That comparison came before the search was made to favour stoichiometric faces, and a rerun of most of its cases was still worse than predicting none. The calculated gaps of GaN and AlN are 3.15 and 5.61 eV, against a measured 3.43 (Liu et al., MRS Proceedings) and 6.02 (Physical Review B 82, 075208, 2010). So these values are this method's, and aren't known to be a real contact's.", "properties": {}}, "notes": ["across this face the ordered alloy is a stack of pure planes, and each face is tried with only three of its four endings, so which parent compound's layer the contact meets, and a surplus of up to a plane, needn't be a preference", "on this polar face the barrier is rough, as the potential's slope in the semiconductor's middle is followed in a straight line to the face", "every interface is clean and at 0 K; the search lets the outer 3 to 4 Å of each crystal mix, which for a reactive metal can take up most or all of the contact, as that may be only 11 Å thick", "the search is short and can miss the lowest arrangement, and the barriers have no image lowering or band bending", "the k-mesh is shifted to leave out the zone's centre, so states at a band's very edge aren't sampled; a negative barrier means that the Fermi level lies in the band, and its size is rough", "VASP supplied the band edges' small steps from the k-mesh to the true extrema, and the spin–orbit shift", "the two mixed elements' chemical potentials differ as the energies of formation of AlN and GaN do, or as nearly as the contact allows", "in choosing the cells, any more or less N than a stoichiometric face has was priced at whichever end of the semiconductor's range of chemical potentials favours it least", "AlGaN₂ is an ordered crystal, which stands for the alloy with equal parts", "the search could add or remove outer atoms, so the element that meets the contact needn't be the one that usually ends this face"], "electron_barrier_eV": 2.05, "hole_barrier_eV": 2.13, "hse06_band_gap_eV": 4.18, "interface_energy_J_per_m2": 2.16, "interface_energy_with_no_reservoir_J_per_m2": 2.3, "values_are": "means over the cells", "cells_without_a_result": 0, "barrier_standard_error_eV": 0.19, "barrier_standard_error_is": "from the 0.27 eV by which such a contact's cells usually scatter", "chemical_potentials_against_the_elements_eV": {"Al": -2.6, "Ga": -0.65, "N": -0.65, "Nb": -0.8, "Si": -0.4}, "cells": [{"contact_face": "(0001)", "contact_strains_percent": [0.2, 0.2], "area_angstrom2": 60.0, "formula": "Al28Ga35N64Nb23Si47", "electron_barrier_eV": 2.02, "hole_barrier_eV": 2.17, "interface_energy_J_per_m2": 2.02, "rough_electron_barrier_at_the_opposite_face_eV": 0.59, "k_mesh": [4, 4, 1], "largest_force_eV_per_angstrom": 0.108, "relaxation_settled": true, "thickest_mixed_layer_angstrom": 0.0, "contact_atoms": 70, "contact_atoms_over_3.6_angstrom_from_the_semiconductors": 52, "structure_from_the_learned_potential": {"lattice_angstrom": [[-1.573, 8.172, 0.0], [-6.291, -5.448, 0.0], [2.356, 2.895, 40.832]], "species": ["Si", "Si", "Si", "Si", "Si", "Si", "Nb", "Nb", "Nb", "Nb", "Nb", "Si", "Si", "Si", "Si", "Si", "N", "N", "N", "N", "N", "N", "N", "Ga", "Ga", "Ga", "Ga", "Ga", "Ga", "Ga", "N", "N", "N", "N", "N", "N", "N", "Al", "Al", "Al", "Al", "Al", "Al", "Al", "N", "N", "N", "N", "N", "N", "N", "Ga", "Ga", "Ga", "Ga", "Ga", "Ga", "Ga", "N", "N", "N", "N", "N", "N", "N", "Al", "Al", "Al", "Al", "Al", "Al", "Al", "N", "N", "N", "N", "N", "N", "N", "Ga", "Ga", "Ga", "Ga", "Ga", "Ga", "Ga", "N", "N", "N", "N", "N", "N", "N", "Al", "Al", "Al", "Al", "Al", "Al", "Al", "N", "N", "N", "N", "N", "N", "N", "Ga", "Ga", "Ga", "Ga", "Ga", "Ga", "Ga", "Al", "N", "N", "N", "N", "N", "N", "N", "Al", "Al", "Al", "Al", "Al", "Al", "N", "N", "N", "N", "N", "N", "Ga", "Ga", "Ga", "Ga", "Ga", "Ga", "Ga", "N", "N", "Nb", "Si", "Si", "Si", "Si", "Si", "Nb", "Nb", "Si", "Nb", "Si", "Si", "Nb", "Nb", "Si", "Si", "Si", "Si", "Si", "Si", "Si", "Nb", "Nb", "Nb", "Si", "Si", "Si", "Si", "Si", "Si", "Nb", "Nb", "Nb", "Si", "Si", "Si", "Nb", "Nb", "Nb", "Si", "Si", "Si", "Si", "Si", "Si", "Si", "Si", "Si", "Nb", "Nb", "Nb", "Si", "Si", "Si"], "cartesian_positions_angstrom": [[-1.357, 0.155, -14.683], [-6.478, 2.091, -14.659], [-4.283, 3.891, -14.642], [-3.44, -1.592, -14.572], [-5.976, -0.801, -14.478], [-1.797, 3.087, -14.468], [-2.268, 5.707, -14.547], [-5.522, -3.427, -14.474], [-3.933, 1.063, -14.47], [-1.617, 7.972, -12.535], [-5.114, 2.802, -12.542], [-6.31, 0.448, -12.459], [-1.432, 2.038, -12.4], [-4.334, -2.912, -12.288], [-3.534, 5.828, -12.291], [-2.805, -0.013, -12.271], [-1.555, 2.689, -10.695], [-6.284, -0.017, -10.681], [-4.714, -2.711, -10.536], [-3.18, 5.469, -10.53], [-3.152, 0.03, -10.497], [-4.714, 2.725, -10.479], [-1.584, 8.144, -10.4], [-1.574, 4.522, -9.99], [-4.736, -0.893, -9.886], [-6.282, -3.645, -9.853], [-3.142, 1.844, -9.852], [-6.292, 1.796, -9.824], [-4.715, 4.528, -9.797], [-1.577, -0.902, -9.761], [-1.572, 4.532, -8.002], [-4.725, -0.902, -7.938], [-6.288, -3.617, -7.914], [-3.13, 1.823, -7.916], [-6.284, 1.796, -7.894], [-4.72, 4.541, -7.88], [-1.585, -0.915, -7.852], [-6.301, -0.014, -7.32], [-6.287, -5.445, -7.306], [-1.566, 2.735, -7.319], [-4.715, 2.716, -7.3], [-3.135, 5.435, -7.305], [-4.72, -2.713, -7.303], [-3.156, 0.006, -7.299], [-4.718, -2.718, -5.434], [-6.298, -0.007, -5.446], [-3.153, 0.004, -5.431], [-4.719, 2.722, -5.431], [0.001, 0.005, -5.434], [-1.573, 2.729, -5.445], [-3.138, 5.441, -5.434], [-6.291, -3.628, -4.748], [-1.572, 4.538, -4.742], [-4.723, -0.905, -4.745], [-6.293, 1.813, -4.751], [-1.573, -0.908, -4.752], [-3.144, 1.82, -4.747], [-4.718, 4.54, -4.749], [-6.291, -3.632, -2.798], [-1.573, 4.54, -2.798], [-4.718, -0.908, -2.798], [-6.291, 1.816, -2.798], [-1.573, -0.908, -2.798], [-3.145, 1.816, -2.798], [-4.718, 4.54, -2.798], [-4.718, -2.724, -2.226], [-6.291, 0.0, -2.226], [-3.145, 0.0, -2.226], [-4.718, 2.724, -2.226], [0.0, 0.0, -2.226], [-1.573, 2.724, -2.226], [-3.145, 5.448, -2.226], [-4.718, -2.724, -0.334], [-6.291, 0.0, -0.334], [-3.145, 0.0, -0.334], [-4.718, 2.724, -0.334], [0.0, 0.0, -0.334], [-1.573, 2.724, -0.334], [-3.145, 5.448, -0.334], [-6.291, -3.632, 0.334], [-1.573, 4.54, 0.334], [-4.718, -0.908, 0.334], [-6.291, 1.816, 0.334], [-1.573, -0.908, 0.334], [-3.145, 1.816, 0.334], [-4.718, 4.54, 0.334], [-6.291, -3.632, 2.3], [-1.573, 4.54, 2.3], [-4.718, -0.908, 2.3], [-6.291, 1.816, 2.3], [-1.573, -0.908, 2.3], [-3.145, 1.816, 2.3], [-4.718, 4.54, 2.3], [-4.718, -2.724, 2.872], [-6.291, 0.0, 2.872], [-3.145, 0.0, 2.872], [-4.718, 2.724, 2.872], [0.0, 0.0, 2.872], [-1.573, 2.724, 2.872], [-3.145, 5.448, 2.872], [-4.718, -2.721, 4.772], [-6.288, 0.001, 4.769], [-3.146, 0.001, 4.768], [-4.719, 2.723, 4.767], [-0.002, 0.001, 4.772], [-1.575, 2.725, 4.773], [-3.146, 5.451, 4.769], [-6.291, -3.63, 5.426], [-1.571, 4.545, 5.423], [-4.715, -0.903, 5.428], [-6.291, 1.818, 5.426], [-1.577, -0.905, 5.428], [-3.149, 1.814, 5.426], [-4.717, 4.538, 5.42], [-3.14, 0.003, 7.979], [-4.716, 4.532, 7.385], [-1.57, 4.55, 7.39], [-6.291, 1.82, 7.394], [-6.29, -3.629, 7.401], [-3.151, 1.807, 7.403], [-1.579, -0.905, 7.406], [-4.709, -0.897, 7.407], [-4.705, -2.72, 7.936], [-6.289, 0.009, 7.961], [-1.584, 2.734, 7.934], [-3.151, 5.443, 7.952], [-6.29, -5.452, 7.952], [-4.722, 2.722, 7.966], [-4.701, -2.712, 9.838], [-6.277, 0.012, 9.867], [-3.17, 5.444, 9.849], [-1.594, 2.737, 9.827], [-0.009, 0.0, 9.863], [-4.72, 2.72, 9.875], [-4.726, -0.917, 10.531], [-6.298, -3.602, 10.392], [-1.546, -0.939, 10.544], [-1.586, 4.57, 10.565], [-4.735, 4.529, 10.569], [-3.136, 1.862, 10.559], [-6.297, 1.814, 10.611], [-3.136, 0.013, 9.948], [-6.248, -3.328, 12.334], [-3.126, -0.472, 13.03], [-4.144, 4.886, 13.068], [-2.112, 6.701, 13.032], [-5.738, 0.473, 13.084], [-3.631, 2.246, 13.101], [-5.215, -2.087, 13.167], [-6.267, 3.112, 13.198], [-1.533, 4.03, 13.234], [-1.026, 1.06, 13.288], [-3.906, -2.78, 15.323], [-4.42, 0.021, 15.283], [-1.838, -1.047, 15.277], [-7.062, 0.848, 15.346], [-2.343, 1.763, 15.361], [-4.934, 2.584, 15.325], [-2.891, 4.56, 15.34], [-6.526, -1.922, 15.359], [-5.973, -4.557, 15.369], [-3.456, 0.864, 17.527], [-5.014, -3.662, 17.529], [-1.884, 5.408, 17.521], [-5.481, -0.965, 17.517], [-0.772, -0.062, 17.511], [-3.915, 3.574, 17.522], [-2.802, -1.893, 17.52], [-5.942, 1.737, 17.522], [-1.226, 2.648, 17.537], [-5.268, -2.367, 19.714], [-2.12, 6.712, 19.704], [-3.691, 2.166, 19.708], [-3.126, -0.514, 19.711], [-6.267, 3.12, 19.708], [-1.55, 4.029, 19.712], [-0.976, 1.343, 19.705], [-4.122, 4.98, 19.713], [-5.697, 0.439, 19.71], [-2.332, 1.752, 21.896], [-3.91, -2.782, 21.909], [-7.058, 0.848, 21.904], [-4.445, 0.01, 21.895], [-6.016, -4.528, 21.882], [-2.876, 4.542, 21.9], [-1.799, -1.044, 21.883], [-4.943, 2.599, 21.89], [-6.518, -1.942, 21.904], [-3.445, 0.841, 24.084], [-5.018, -3.701, 24.076], [-1.864, 5.375, 24.108], [-5.493, -0.945, 24.086], [-0.764, -0.071, 24.046], [-3.894, 3.553, 24.083], [-2.797, -1.859, 24.093], [-5.916, 1.756, 24.064], [-1.238, 2.647, 24.102]]}, "structure_relaxed_in_r2scan": {"lattice_angstrom": [[-1.573, 8.172, 0.0], [-6.291, -5.448, 0.0], [2.335, 2.933, 40.828]], "species": ["Si", "Si", "Si", "Si", "Si", "Si", "Nb", "Nb", "Nb", "Nb", "Nb", "Si", "Si", "Si", "Si", "Si", "N", "N", "N", "N", "N", "N", "N", "Ga", "Ga", "Ga", "Ga", "Ga", "Ga", "Ga", "N", "N", "N", "N", "N", "N", "N", "Al", "Al", "Al", "Al", "Al", "Al", "Al", "N", "N", "N", "N", "N", "N", "N", "Ga", "Ga", "Ga", "Ga", "Ga", "Ga", "Ga", "N", "N", "N", "N", "N", "N", "N", "Al", "Al", "Al", "Al", "Al", "Al", "Al", "N", "N", "N", "N", "N", "N", "N", "Ga", "Ga", "Ga", "Ga", "Ga", "Ga", "Ga", "N", "N", "N", "N", "N", "N", "N", "Al", "Al", "Al", "Al", "Al", "Al", "Al", "N", "N", "N", "N", "N", "N", "N", "Ga", "Ga", "Ga", "Ga", "Ga", "Ga", "Ga", "Al", "N", "N", "N", "N", "N", "N", "N", "Al", "Al", "Al", "Al", "Al", "Al", "N", "N", "N", "N", "N", "N", "Ga", "Ga", "Ga", "Ga", "Ga", "Ga", "Ga", "N", "N", "Nb", "Si", "Si", "Si", "Si", "Si", "Nb", "Nb", "Si", "Nb", "Si", "Si", "Nb", "Nb", "Si", "Si", "Si", "Si", "Si", "Si", "Si", "Nb", "Nb", "Nb", "Si", "Si", "Si", "Si", "Si", "Si", "Nb", "Nb", "Nb", "Si", "Si", "Si", "Nb", "Nb", "Nb", "Si", "Si", "Si", "Si", "Si", "Si", "Si", "Si", "Si", "Nb", "Nb", "Nb", "Si", "Si", "Si"], "cartesian_positions_angstrom": [[-1.359, 0.125, -14.635], [-6.52, 2.054, -14.649], [-4.272, 3.836, -14.644], [-3.429, -1.655, -14.523], [-5.984, -0.853, -14.483], [-1.785, 3.024, -14.502], [-2.285, 5.67, -14.51], [-5.502, -3.468, -14.461], [-3.949, 1.013, -14.413], [-1.608, 7.987, -12.516], [-5.11, 2.794, -12.546], [-6.252, 0.438, -12.508], [-1.428, 2.026, -12.408], [-4.35, -2.985, -12.252], [-3.587, 5.833, -12.284], [-2.796, -0.013, -12.272], [-1.559, 2.692, -10.679], [-6.278, -0.013, -10.679], [-4.72, -2.715, -10.489], [-3.189, 5.479, -10.508], [-3.145, 0.019, -10.471], [-4.71, 2.73, -10.443], [-1.59, 8.142, -10.356], [-1.576, 4.534, -10.016], [-4.738, -0.89, -9.889], [-6.293, -3.643, -9.847], [-3.142, 1.839, -9.852], [-6.287, 1.796, -9.846], [-4.716, 4.525, -9.79], [-1.584, -0.904, -9.749], [-1.572, 4.535, -7.996], [-4.725, -0.898, -7.924], [-6.29, -3.617, -7.894], [-3.128, 1.825, -7.899], [-6.284, 1.797, -7.881], [-4.721, 4.542, -7.856], [-1.586, -0.914, -7.828], [-6.302, -0.011, -7.328], [-6.284, -5.446, -7.312], [-1.567, 2.739, -7.323], [-4.716, 2.715, -7.307], [-3.134, 5.435, -7.308], [-4.72, -2.71, -7.307], [-3.156, 0.008, -7.3], [-4.717, -2.718, -5.424], [-6.298, -0.008, -5.438], [-3.153, 0.004, -5.419], [-4.718, 2.721, -5.422], [0.004, 0.005, -5.424], [-1.572, 2.73, -5.435], [-3.136, 5.44, -5.424], [-6.291, -3.628, -4.754], [-1.571, 4.538, -4.745], [-4.723, -0.905, -4.749], [-6.292, 1.812, -4.756], [-1.572, -0.908, -4.758], [-3.143, 1.82, -4.751], [-4.717, 4.539, -4.755], [-6.291, -3.632, -2.798], [-1.573, 4.54, -2.798], [-4.718, -0.908, -2.798], [-6.291, 1.816, -2.798], [-1.573, -0.908, -2.798], [-3.145, 1.816, -2.798], [-4.718, 4.54, -2.798], [-4.718, -2.724, -2.226], [-6.291, 0.0, -2.226], [-3.145, 0.0, -2.226], [-4.718, 2.724, -2.226], [0.0, 0.0, -2.226], [-1.573, 2.724, -2.226], [-3.145, 5.448, -2.226], [-4.718, -2.724, -0.334], [-6.291, 0.0, -0.334], [-3.145, 0.0, -0.334], [-4.718, 2.724, -0.334], [0.0, 0.0, -0.334], [-1.573, 2.724, -0.334], [-3.145, 5.448, -0.334], [-6.291, -3.632, 0.334], [-1.573, 4.54, 0.334], [-4.718, -0.908, 0.334], [-6.291, 1.816, 0.334], [-1.573, -0.908, 0.334], [-3.145, 1.816, 0.334], [-4.718, 4.54, 0.334], [-6.291, -3.632, 2.3], [-1.573, 4.54, 2.3], [-4.718, -0.908, 2.3], [-6.291, 1.816, 2.3], [-1.573, -0.908, 2.3], [-3.145, 1.816, 2.3], [-4.718, 4.54, 2.3], [-4.718, -2.724, 2.872], [-6.291, 0.0, 2.872], [-3.145, 0.0, 2.872], [-4.718, 2.724, 2.872], [0.0, 0.0, 2.872], [-1.573, 2.724, 2.872], [-3.145, 5.448, 2.872], [-4.715, -2.724, 4.763], [-6.286, 0.003, 4.76], [-3.142, 0.003, 4.76], [-4.716, 2.722, 4.759], [0.004, 0.0, 4.762], [-1.572, 2.725, 4.763], [-3.142, 5.449, 4.76], [-6.29, -3.632, 5.431], [-1.566, 4.544, 5.428], [-4.714, -0.904, 5.428], [-6.286, 1.817, 5.437], [-1.57, -0.906, 5.428], [-3.146, 1.818, 5.434], [-4.712, 4.535, 5.427], [-3.135, 0.006, 7.968], [-4.706, 4.53, 7.382], [-1.56, 4.55, 7.382], [-6.283, 1.817, 7.398], [-6.289, -3.629, 7.392], [-3.149, 1.82, 7.394], [-1.569, -0.904, 7.384], [-4.705, -0.902, 7.385], [-4.698, -2.722, 7.94], [-6.277, 0.001, 7.982], [-1.581, 2.739, 7.963], [-3.138, 5.449, 7.961], [-6.286, -5.454, 7.967], [-4.717, 2.723, 7.999], [-4.692, -2.728, 9.82], [-6.252, -0.005, 9.871], [-3.144, 5.455, 9.832], [-1.588, 2.744, 9.846], [-0.001, -0.001, 9.864], [-4.719, 2.723, 9.91], [-4.681, -0.936, 10.546], [-6.291, -3.602, 10.399], [-1.571, -0.925, 10.562], [-1.573, 4.59, 10.619], [-4.704, 4.557, 10.573], [-3.127, 1.839, 10.606], [-6.302, 1.789, 10.618], [-3.131, 0.021, 9.877], [-6.226, -3.359, 12.359], [-3.116, -0.477, 13.084], [-4.172, 4.845, 13.051], [-2.104, 6.691, 12.974], [-5.78, 0.428, 13.092], [-3.646, 2.218, 13.091], [-5.216, -2.054, 13.115], [-6.317, 3.104, 13.222], [-1.544, 3.984, 13.276], [-1.036, 1.018, 13.277], [-3.917, -2.797, 15.31], [-4.453, 0.032, 15.294], [-1.839, -1.073, 15.283], [-7.076, 0.832, 15.332], [-2.356, 1.779, 15.365], [-4.965, 2.566, 15.333], [-2.897, 4.562, 15.329], [-6.536, -1.936, 15.369], [-5.996, -4.547, 15.373], [-3.465, 0.85, 17.52], [-5.033, -3.664, 17.53], [-1.893, 5.396, 17.521], [-5.488, -0.963, 17.516], [-0.788, -0.072, 17.518], [-3.93, 3.57, 17.513], [-2.821, -1.883, 17.501], [-5.959, 1.739, 17.515], [-1.227, 2.643, 17.536], [-5.282, -2.369, 19.723], [-2.134, 6.697, 19.705], [-3.704, 2.162, 19.709], [-3.132, -0.513, 19.712], [-6.278, 3.117, 19.706], [-1.568, 4.021, 19.712], [-1.001, 1.343, 19.713], [-4.142, 4.98, 19.708], [-5.712, 0.442, 19.712], [-2.352, 1.744, 21.918], [-3.92, -2.786, 21.929], [-7.071, 0.847, 21.923], [-4.46, 0.005, 21.903], [-6.027, -4.527, 21.889], [-2.892, 4.551, 21.9], [-1.812, -1.059, 21.892], [-4.958, 2.596, 21.895], [-6.54, -1.959, 21.912], [-3.47, 0.832, 24.089], [-5.046, -3.698, 24.099], [-1.874, 5.354, 24.096], [-5.514, -0.943, 24.108], [-0.778, -0.066, 24.057], [-3.912, 3.546, 24.109], [-2.814, -1.859, 24.101], [-5.942, 1.776, 24.078], [-1.253, 2.647, 24.129]]}}, {"contact_face": "(0001)", "contact_strains_percent": [0.2, 0.2], "area_angstrom2": 60.0, "formula": "Al28Ga35N64Nb24Si47", "electron_barrier_eV": 2.09, "hole_barrier_eV": 2.1, "interface_energy_J_per_m2": 2.31, "rough_electron_barrier_at_the_opposite_face_eV": 1.46, "k_mesh": [4, 4, 1], "largest_force_eV_per_angstrom": 0.107, "relaxation_settled": true, "thickest_mixed_layer_angstrom": 0.5, "contact_atoms": 71, "contact_atoms_over_3.6_angstrom_from_the_semiconductors": 49, "structure_from_the_learned_potential": {"lattice_angstrom": [[-1.573, -8.172, 0.0], [6.291, -5.448, 0.0], [1.781, 2.19, 41.092]], "species": ["Nb", "Si", "Si", "Nb", "Si", "Si", "Si", "Si", "Nb", "Si", "Nb", "Nb", "N", "Nb", "Si", "Si", "Si", "Si", "N", "N", "N", "N", "N", "N", "N", "Ga", "Ga", "Ga", "Ga", "Ga", "Ga", "Ga", "N", "N", "N", "N", "N", "N", "N", "Al", "Al", "Al", "Al", "Al", "Al", "Al", "N", "N", "N", "N", "N", "N", "N", "Ga", "Ga", "Ga", "Ga", "Ga", "Ga", "Ga", "N", "N", "N", "N", "N", "N", "N", "Al", "Al", "Al", "Al", "Al", "Al", "Al", "N", "N", "N", "N", "N", "N", "N", "Ga", "Ga", "Ga", "Ga", "Ga", "Ga", "Ga", "N", "N", "N", "N", "N", "N", "N", "Al", "Al", "Al", "Al", "Al", "Al", "Al", "N", "N", "N", "N", "N", "N", "N", "Ga", "Ga", "Ga", "Ga", "Ga", "Ga", "Ga", "Al", "N", "N", "N", "N", "N", "N", "N", "Al", "Al", "Al", "Al", "Al", "Al", "N", "N", "N", "N", "N", "N", "Ga", "Ga", "Ga", "Ga", "Ga", "Ga", "Ga", "N", "Nb", "Si", "Si", "Si", "Si", "Nb", "Si", "Si", "Nb", "Si", "Si", "Si", "Si", "Nb", "Nb", "Nb", "Si", "Si", "Nb", "Nb", "Nb", "Si", "Si", "Si", "Si", "Si", "Si", "Si", "Si", "Si", "Nb", "Nb", "Nb", "Si", "Si", "Si", "Si", "Si", "Si", "Nb", "Nb", "Nb", "Si", "Si", "Si", "Nb", "Nb", "Nb", "Si", "Si", "Si", "Si", "Si", "Si"], "cartesian_positions_angstrom": [[2.936, -8.58, -14.981], [3.488, -5.799, -14.991], [5.548, -7.55, -14.947], [1.331, -4.002, -14.935], [0.38, -9.507, -14.921], [0.773, -6.671, -14.902], [5.055, -10.402, -14.886], [2.328, -11.261, -14.876], [4.502, -13.074, -14.859], [3.309, -7.09, -13.01], [5.193, -8.827, -12.765], [0.938, -8.132, -12.741], [1.171, -4.127, -12.733], [3.366, -4.618, -12.693], [3.418, -10.739, -12.431], [6.132, -5.981, -12.404], [0.164, -5.621, -12.242], [1.476, -2.434, -12.18], [6.251, -5.505, -10.615], [3.148, -10.902, -10.608], [1.531, -8.16, -10.591], [3.163, -5.366, -10.584], [4.746, -8.249, -10.568], [0.033, -5.459, -10.468], [1.566, -2.677, -10.412], [3.129, -9.052, -9.929], [4.667, -6.414, -9.914], [4.706, -11.845, -9.89], [1.652, -6.362, -9.872], [3.158, -3.613, -9.798], [-0.002, -9.02, -9.786], [-0.017, -3.632, -9.776], [4.714, -11.818, -7.943], [3.136, -9.084, -7.947], [4.712, -6.365, -7.94], [1.592, -6.357, -7.916], [3.152, -3.618, -7.881], [-0.01, -9.064, -7.87], [0.006, -3.641, -7.862], [4.705, -8.176, -7.321], [0.008, -5.467, -7.318], [3.154, -5.451, -7.312], [3.155, -10.883, -7.317], [1.583, -8.168, -7.31], [6.269, -5.452, -7.308], [1.572, -2.717, -7.286], [3.151, -10.892, -5.439], [1.575, -8.171, -5.433], [-0.002, -5.456, -5.439], [4.712, -8.171, -5.44], [3.146, -5.446, -5.435], [1.573, -2.722, -5.418], [-0.009, 0.002, -5.433], [3.15, -3.63, -4.751], [-0.002, -9.074, -4.75], [4.717, -11.804, -4.749], [3.145, -9.079, -4.749], [1.574, -6.355, -4.751], [-0.005, -3.635, -4.755], [4.714, -6.358, -4.749], [3.145, -3.632, -2.798], [0.0, -9.08, -2.798], [4.718, -11.804, -2.798], [3.145, -9.08, -2.798], [1.573, -6.356, -2.798], [0.0, -3.632, -2.798], [4.718, -6.356, -2.798], [3.145, -10.896, -2.226], [1.573, -8.172, -2.226], [0.0, -5.448, -2.226], [4.718, -8.172, -2.226], [3.145, -5.448, -2.226], [1.573, -2.724, -2.226], [0.0, 0.0, -2.226], [3.145, -10.896, -0.334], [1.573, -8.172, -0.334], [0.0, -5.448, -0.334], [4.718, -8.172, -0.334], [3.145, -5.448, -0.334], [1.573, -2.724, -0.334], [0.0, 0.0, -0.334], [3.145, -3.632, 0.334], [0.0, -9.08, 0.334], [4.718, -11.804, 0.334], [3.145, -9.08, 0.334], [1.573, -6.356, 0.334], [0.0, -3.632, 0.334], [4.718, -6.356, 0.334], [3.145, -3.632, 2.3], [0.0, -9.08, 2.3], [4.718, -11.804, 2.3], [3.145, -9.08, 2.3], [1.573, -6.356, 2.3], [0.0, -3.632, 2.3], [4.718, -6.356, 2.3], [3.145, -10.896, 2.872], [1.573, -8.172, 2.872], [0.0, -5.448, 2.872], [4.718, -8.172, 2.872], [3.145, -5.448, 2.872], [1.573, -2.724, 2.872], [0.0, 0.0, 2.872], [3.148, -10.896, 4.77], [1.57, -8.166, 4.768], [-0.001, -5.447, 4.77], [4.72, -8.172, 4.772], [3.142, -5.45, 4.772], [1.567, -2.724, 4.77], [-0.001, 0.005, 4.771], [3.144, -3.63, 5.417], [-0.0, -9.078, 5.42], [4.723, -11.8, 5.432], [3.143, -9.077, 5.419], [1.567, -6.353, 5.433], [-0.002, -3.636, 5.433], [4.719, -6.354, 5.426], [0.002, -5.449, 8.003], [0.004, -9.079, 7.384], [3.14, -9.082, 7.382], [3.142, -3.629, 7.381], [4.721, -6.355, 7.396], [1.563, -6.349, 7.416], [4.732, -11.798, 7.414], [-0.003, -3.644, 7.418], [4.706, -8.176, 7.95], [1.571, -2.717, 7.941], [3.143, -10.897, 7.936], [3.146, -5.44, 7.946], [-1.561, -8.174, 7.954], [1.575, -8.173, 7.956], [4.69, -8.191, 9.85], [1.554, -2.707, 9.844], [3.137, -10.918, 9.832], [3.137, -5.42, 9.843], [-1.542, -8.168, 9.852], [1.588, -8.168, 9.856], [-0.019, -3.569, 10.534], [3.125, -3.612, 10.512], [4.719, -6.351, 10.524], [4.673, -11.83, 10.556], [3.131, -9.116, 10.556], [1.638, -6.376, 10.575], [0.02, -9.075, 10.578], [0.004, -5.443, 10.02], [0.004, -5.456, 12.904], [4.139, -9.009, 13.006], [2.678, -4.469, 13.023], [-0.519, -8.207, 13.02], [2.102, -7.247, 13.023], [1.551, -9.985, 13.043], [3.707, -11.921, 13.033], [0.419, -2.754, 13.038], [4.708, -6.36, 13.223], [-0.321, -6.817, 15.17], [0.324, -4.095, 15.172], [2.799, -3.189, 15.198], [1.877, -8.615, 15.201], [3.929, -10.449, 15.216], [2.351, -5.893, 15.238], [0.765, -1.374, 15.25], [4.373, -7.767, 15.268], [5.045, -4.952, 15.268], [5.498, -8.641, 17.411], [0.774, -7.721, 17.404], [3.916, -4.081, 17.414], [1.81, -2.344, 17.423], [3.388, -6.875, 17.42], [4.967, -11.42, 17.406], [6.029, -5.84, 17.428], [1.312, -4.93, 17.424], [2.874, -9.474, 17.402], [-0.58, -8.135, 19.599], [2.562, -4.507, 19.604], [4.132, -9.047, 19.597], [1.561, -9.992, 19.6], [4.707, -6.362, 19.605], [-0.011, -5.453, 19.604], [0.559, -2.773, 19.609], [2.135, -7.313, 19.603], [3.711, -11.85, 19.6], [4.392, -7.748, 21.794], [-0.328, -6.837, 21.784], [2.809, -3.203, 21.788], [0.779, -1.367, 21.797], [2.35, -5.906, 21.796], [3.925, -10.453, 21.794], [1.897, -8.618, 21.788], [5.04, -4.98, 21.796], [0.32, -4.072, 21.803], [5.489, -8.637, 23.984], [0.79, -7.726, 23.959], [3.917, -4.094, 23.967], [1.795, -2.347, 23.991], [3.379, -6.878, 23.973], [5.005, -11.404, 23.984], [6.049, -5.837, 23.99], [1.314, -4.945, 24.024], [2.892, -9.482, 23.982]]}, "structure_relaxed_in_r2scan": {"lattice_angstrom": [[-1.573, -8.172, 0.0], [6.291, -5.448, 0.0], [1.704, 2.267, 41.122]], "species": ["Nb", "Si", "Si", "Nb", "Si", "Si", "Si", "Si", "Nb", "Si", "Nb", "Nb", "N", "Nb", "Si", "Si", "Si", "Si", "N", "N", "N", "N", "N", "N", "N", "Ga", "Ga", "Ga", "Ga", "Ga", "Ga", "Ga", "N", "N", "N", "N", "N", "N", "N", "Al", "Al", "Al", "Al", "Al", "Al", "Al", "N", "N", "N", "N", "N", "N", "N", "Ga", "Ga", "Ga", "Ga", "Ga", "Ga", "Ga", "N", "N", "N", "N", "N", "N", "N", "Al", "Al", "Al", "Al", "Al", "Al", "Al", "N", "N", "N", "N", "N", "N", "N", "Ga", "Ga", "Ga", "Ga", "Ga", "Ga", "Ga", "N", "N", "N", "N", "N", "N", "N", "Al", "Al", "Al", "Al", "Al", "Al", "Al", "N", "N", "N", "N", "N", "N", "N", "Ga", "Ga", "Ga", "Ga", "Ga", "Ga", "Ga", "Al", "N", "N", "N", "N", "N", "N", "N", "Al", "Al", "Al", "Al", "Al", "Al", "N", "N", "N", "N", "N", "N", "Ga", "Ga", "Ga", "Ga", "Ga", "Ga", "Ga", "N", "Nb", "Si", "Si", "Si", "Si", "Nb", "Si", "Si", "Nb", "Si", "Si", "Si", "Si", "Nb", "Nb", "Nb", "Si", "Si", "Nb", "Nb", "Nb", "Si", "Si", "Si", "Si", "Si", "Si", "Si", "Si", "Si", "Nb", "Nb", "Nb", "Si", "Si", "Si", "Si", "Si", "Si", "Nb", "Nb", "Nb", "Si", "Si", "Si", "Nb", "Nb", "Nb", "Si", "Si", "Si", "Si", "Si", "Si"], "cartesian_positions_angstrom": [[3.005, -8.67, -14.954], [3.542, -5.873, -15.015], [5.615, -7.587, -14.905], [1.373, -4.059, -14.918], [0.423, -9.584, -14.87], [0.8, -6.772, -14.925], [5.108, -10.497, -14.86], [2.375, -11.344, -14.903], [4.554, -13.157, -14.91], [3.346, -7.102, -13.01], [5.236, -8.915, -12.764], [1.002, -8.158, -12.757], [1.199, -4.097, -12.71], [3.362, -4.656, -12.796], [3.344, -10.773, -12.366], [6.155, -5.963, -12.418], [0.26, -5.644, -12.288], [1.479, -2.416, -12.167], [6.248, -5.505, -10.588], [3.156, -10.873, -10.526], [1.531, -8.162, -10.546], [3.168, -5.355, -10.541], [4.733, -8.242, -10.559], [0.037, -5.459, -10.493], [1.56, -2.674, -10.394], [3.13, -9.044, -9.898], [4.667, -6.399, -9.919], [4.718, -11.843, -9.908], [1.658, -6.356, -9.883], [3.161, -3.609, -9.81], [-0.005, -9.017, -9.787], [-0.022, -3.634, -9.791], [4.716, -11.815, -7.936], [3.136, -9.073, -7.906], [4.711, -6.365, -7.918], [1.585, -6.353, -7.9], [3.149, -3.614, -7.864], [-0.012, -9.063, -7.853], [-0.0, -3.64, -7.856], [4.706, -8.17, -7.319], [0.005, -5.465, -7.324], [3.151, -5.446, -7.322], [3.153, -10.883, -7.325], [1.578, -8.162, -7.31], [6.268, -5.449, -7.315], [1.571, -2.717, -7.295], [3.153, -10.893, -5.43], [1.573, -8.17, -5.419], [-0.002, -5.455, -5.43], [4.715, -8.17, -5.424], [3.146, -5.445, -5.426], [1.572, -2.722, -5.411], [-0.01, 0.003, -5.424], [3.15, -3.629, -4.761], [-0.004, -9.074, -4.758], [4.717, -11.804, -4.756], [3.145, -9.079, -4.757], [1.574, -6.354, -4.759], [-0.004, -3.635, -4.762], [4.714, -6.356, -4.756], [3.145, -3.632, -2.798], [0.0, -9.08, -2.798], [4.718, -11.804, -2.798], [3.145, -9.08, -2.798], [1.573, -6.356, -2.798], [0.0, -3.632, -2.798], [4.718, -6.356, -2.798], [3.145, -10.896, -2.226], [1.573, -8.172, -2.226], [0.0, -5.448, -2.226], [4.718, -8.172, -2.226], [3.145, -5.448, -2.226], [1.573, -2.724, -2.226], [0.0, 0.0, -2.226], [3.145, -10.896, -0.334], [1.573, -8.172, -0.334], [0.0, -5.448, -0.334], [4.718, -8.172, -0.334], [3.145, -5.448, -0.334], [1.573, -2.724, -0.334], [0.0, 0.0, -0.334], [3.145, -3.632, 0.334], [0.0, -9.08, 0.334], [4.718, -11.804, 0.334], [3.145, -9.08, 0.334], [1.573, -6.356, 0.334], [0.0, -3.632, 0.334], [4.718, -6.356, 0.334], [3.145, -3.632, 2.3], [0.0, -9.08, 2.3], [4.718, -11.804, 2.3], [3.145, -9.08, 2.3], [1.573, -6.356, 2.3], [0.0, -3.632, 2.3], [4.718, -6.356, 2.3], [3.145, -10.896, 2.872], [1.573, -8.172, 2.872], [0.0, -5.448, 2.872], [4.718, -8.172, 2.872], [3.145, -5.448, 2.872], [1.573, -2.724, 2.872], [0.0, 0.0, 2.872], [3.154, -10.896, 4.761], [1.577, -8.168, 4.761], [0.009, -5.448, 4.761], [4.727, -8.173, 4.762], [3.148, -5.452, 4.762], [1.575, -2.723, 4.761], [0.007, 0.004, 4.762], [3.15, -3.633, 5.419], [0.008, -9.077, 5.429], [4.731, -11.8, 5.433], [3.149, -9.077, 5.424], [1.575, -6.356, 5.44], [0.007, -3.638, 5.434], [4.726, -6.354, 5.427], [0.016, -5.451, 8.01], [0.016, -9.076, 7.385], [3.154, -9.076, 7.376], [3.153, -3.631, 7.368], [4.734, -6.352, 7.379], [1.578, -6.356, 7.407], [4.74, -11.794, 7.394], [0.015, -3.644, 7.396], [4.729, -8.17, 7.955], [1.586, -2.719, 7.952], [3.151, -10.896, 7.938], [3.162, -5.443, 7.963], [-1.556, -8.167, 7.968], [1.589, -8.175, 7.982], [4.731, -8.182, 9.825], [1.576, -2.703, 9.842], [3.133, -10.908, 9.815], [3.164, -5.428, 9.839], [-1.539, -8.152, 9.842], [1.611, -8.18, 9.884], [0.009, -3.586, 10.54], [3.134, -3.62, 10.533], [4.749, -6.357, 10.611], [4.673, -11.808, 10.564], [3.192, -9.118, 10.548], [1.657, -6.37, 10.597], [0.006, -9.059, 10.577], [0.024, -5.454, 9.968], [0.024, -5.471, 12.977], [4.007, -8.938, 12.963], [2.71, -4.481, 13.0], [-0.535, -8.245, 13.022], [2.078, -7.2, 13.03], [1.477, -9.961, 13.084], [3.802, -12.024, 12.957], [0.278, -2.751, 12.969], [4.678, -6.363, 13.303], [-0.365, -6.833, 15.182], [0.289, -4.088, 15.154], [2.776, -3.205, 15.184], [1.866, -8.599, 15.211], [3.886, -10.461, 15.159], [2.334, -5.888, 15.262], [0.739, -1.392, 15.253], [4.31, -7.776, 15.308], [5.039, -4.962, 15.307], [5.476, -8.652, 17.417], [0.745, -7.724, 17.412], [3.887, -4.081, 17.419], [1.795, -2.348, 17.418], [3.359, -6.872, 17.437], [4.958, -11.413, 17.391], [6.006, -5.856, 17.433], [1.266, -4.932, 17.416], [2.839, -9.495, 17.394], [-0.612, -8.128, 19.616], [2.531, -4.501, 19.619], [4.101, -9.04, 19.614], [1.538, -10.0, 19.617], [4.684, -6.364, 19.62], [-0.039, -5.454, 19.626], [0.54, -2.78, 19.62], [2.112, -7.328, 19.616], [3.692, -11.862, 19.615], [4.354, -7.747, 21.818], [-0.363, -6.841, 21.806], [2.773, -3.207, 21.812], [0.753, -1.37, 21.812], [2.321, -5.911, 21.805], [3.899, -10.45, 21.801], [1.871, -8.617, 21.808], [5.022, -4.986, 21.814], [0.294, -4.072, 21.818], [5.468, -8.638, 24.005], [0.762, -7.72, 23.975], [3.892, -4.104, 23.978], [1.785, -2.347, 24.019], [3.359, -6.886, 24.01], [4.959, -11.415, 23.996], [6.032, -5.843, 24.02], [1.282, -4.942, 24.027], [2.85, -9.482, 24.015]]}}], "notes_on_the_results": {"notes": ["the search could add or remove atoms at the chemical potentials given, as if from a reservoir, and the interface energy includes what that gained; had the two crystals been their only source, with pure elements left over or the alloy's proportions shifted, the same cells would give 2.30 J/m², or less if those elements reacted in turn"]}, "run_times": ["structure search with the learned potential PET-MAD, 2 runs (197 to 198 atoms): 720 to 775 s each on 16 vCPUs (Intel Xeon).", "r²SCAN relaxation in our DFT code, 2 runs (197 to 198 atoms): 292 to 512 s each on 16 vCPUs (AMD EPYC, Intel Xeon).", "r²SCAN single point in our DFT code (197 atoms): 755 s on 16 vCPUs (AMD EPYC).", "r²SCAN single point in our DFT code (198 atoms): 244 s on 16 vCPUs (AMD EPYC)."]}